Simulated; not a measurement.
{"formula": "BaCu4Si2", "space_group": "Cmmm", "property": "Bader charges", "method": {"name": "r²SCAN, with Bader's analysis of the density", "program": "our DFT code", "known_error": "In our tests on over 100 crystals, our DFT code's and VASP's mean charges of an element differed by 0.01 e in the median, and by about 0.3 e at most, in perchlorates, where our DFT code's match a calculation with all the electrons."}, "notes": ["A Bader charge is not an oxidation state: in a salt it's usually smaller, and in an alloy it also counts how the atoms share the space.", "Our own script averages the atoms' charges, and gives any maximum of the density on a bond between two like atoms of a non-metal or metalloid to those atoms.", "Electrons between the atoms, as in an electride, count as an atom's unless the density has a maximum there."], "structure": {"cell": {"a": 4.132, "b": 14.507, "c": 4.182}, "sites": [["Ba", "2a", 0, 0, 0], ["Cu", "4i", 0, 0.3018, 0], ["Cu", "4j", 0, 0.2006, 0.5], ["Si", "4j", 0, 0.374, 0.5]], "relaxed_in": "r²SCAN", "starting_structure": "a calculated one from the Alexandria database"}, "values": {"mean_charges_e": {"Ba": 1.28, "Cu": -0.15, "Si": -0.35}, "mean_basin_volumes_Å3": {"Ba": 26.1, "Cu": 14.3, "Si": 21.0}}, "ground_state": {"method": "r²SCAN", "program": "our DFT code", "energy_above_hull_meV_per_atom": 79, "magnetic_order": "none"}, "run_times": {"this_property": ["Our DFT code, r²SCAN single point with Bader charges (7 atoms, 672 k-points): 71 s on 4 vCPUs (Intel Xeon)."]}}